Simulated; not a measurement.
{"formula": "CsRb3Tl2Br6", "space_group": "C2/m", "property": "spin–orbit splittings at the band edges", "method": {"name": "r²SCAN with spin–orbit coupling", "program": "dft", "known_error": "In our tests on 11 semiconductors with no atom heavier than tellurium, r²SCAN's split-off energies were typically 5% under the measured ones (in Carrier and Wei, arXiv:cond-mat/0403409), while its gaps are usually too narrow, and its spin splittings have had only one test against measurement (Sakano et al., arXiv:1205.3005)."}, "notes": ["The bands, and so the gap, were made self-consistent with spin–orbit coupling, with no atom moved.", "The crystal has an inversion, which with time reversal keeps every level twofold, so no band's spins are split.", "Coordinates of k are in the reciprocal axes of the conventional cell.", "The remaining notes are on the crystal's structure and ground state.", "Without spin–orbit coupling, the gap in r²SCAN+rVV10 of a halide of Tl or Pb is typically about 10% too narrow.", "With spin–orbit coupling a gap in r²SCAN+rVV10 is usually too narrow, so it needn't be nearer the real one than the gap without."], "values": {"r²SCAN_gap_without_the_coupling_eV": 4.09, "r²SCAN_gap_with_the_coupling_eV": 3.8, "valence_top_at": "zone-boundary point k = (1, 0, −0.5)", "conduction_bottom_at": "zone-boundary point k = (1, 0, −0.5)", "valence_spin_splitting_meV": 0, "valence_spin_splitting_coefficient_α_eV_Å": 0, "conduction_spin_splitting_meV": 0, "conduction_spin_splitting_coefficient_α_eV_Å": 0}, "structure": {"cell": {"a": 21.064, "b": 4.822, "c": 9.684, "beta": 103.62}, "sites": [["Cs", "2a", 0, 0, 0], ["Rb", "2c", 0, 0, 0.5], ["Rb", "4i", 0.3348, 0, 0.1701], ["Tl", "4i", 0.331, 0, 0.664], ["Br", "4i", 0.1687, 0, 0.5777], ["Br", "4i", 0.1716, 0, 0.0906], ["Br", "4i", 0.4968, 0, 0.7359]], "relaxed_in": "r²SCAN+rVV10", "starting_structure": "a calculated one from the Alexandria database"}, "ground_state": {"method": "r²SCAN+rVV10", "program": "dft", "energy_above_hull_meV_per_atom": 29, "magnetic_order": "none"}, "notes_on_the_results": {"notes": ["Without the coupling, neither edge is a threefold level that lies clear of the other bands, so no split-off energy is given."]}, "run_times": {"this_property": ["r²SCAN single point, 2 runs (12 atoms): 9 s (24 k-points) and 21 s (96 k-points) on 4 vCPUs (Intel Xeon).", "r²SCAN single point with band energies, 2 runs (12 atoms, 24 k-points): 5 s (bands at 32 k-points) and 7 s (bands at 76 k-points) on 16 vCPUs (AMD EPYC).", "r²SCAN+SOC single point with band energies (12 atoms, 24 k-points, with a search for the band edges over many further k-points): 9 s on 16 vCPUs (AMD EPYC).", "Together these used 7.6 vCPU-minutes."]}}